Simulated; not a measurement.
{"formula": "V3SiN", "space_group": "Cmcm", "property": "electric field gradients and quadrupole couplings", "method": {"name": "r²SCAN", "program": "dft", "known_error": "In our tests on 74 crystals, 83 quadrupole couplings of various elements lay typically 10% from the measured ones, and within 25% four times in five, though small ones can be far off."}, "notes": ["The gradients are for atoms at rest. Vzz is the tensor's principal value of largest size. A coupling is the size of eQVzz/h, for the isotope's tabulated quadrupole moment Q (Stone, IAEA, INDC(NDS)-0833, 2021). A site's number counts its element's sites in the structure's order."], "caution": "Some of these results are doubtful; see the notes after them.", "structure": {"cell": {"a": 3.006, "b": 9.785, "c": 7.646}, "sites": [["V", "4c", 0, 0.0469, 0.25], ["V", "8f", 0, 0.3673, 0.0455], ["Si", "4c", 0, 0.746, 0.25], ["N", "4a", 0, 0, 0]], "relaxed_in": "r²SCAN", "starting_structure": "a calculated one, made by putting other elements into a structure from the Materials Project or the Crystallography Open Database and relaxing it with the learned potential PET-OMat"}, "values": {"sites": {"V1": {"Vzz_1e21_V_per_m2": 5.7, "asymmetry": 0.91, "Vzz_axis": "along b", "isotope": "51V", "quadrupole_coupling_size_MHz": 7.16, "highest_NQR_line_MHz": 1.4}, "V2": {"Vzz_1e21_V_per_m2": -1.17, "asymmetry": 0.4, "Vzz_axis": "at 69° to its shortest bond (to N)", "isotope": "51V", "quadrupole_coupling_size_MHz": 1.48, "highest_NQR_line_MHz": 0.311}, "Si": {"Vzz_1e21_V_per_m2": 2.27, "asymmetry": 0.95}, "N": {"Vzz_1e21_V_per_m2": -1.25, "asymmetry": 0.48, "isotope": "14N", "quadrupole_coupling_size_MHz": 0.619, "highest_NQR_line_MHz": 0.538}}}, "ground_state": {"method": "r²SCAN", "program": "dft", "energy_above_hull_meV_per_atom": 31, "magnetic_order": "none"}, "notes_on_the_results": {"notes": ["By Löwdin's projections, V1's d orbitals hold 3.96 electrons, and dxy + dx²−y² − (dxz + dyz)/2 − dz² is +0.05, with z along the axis of Vzz; V2's d orbitals hold 4.01 electrons, and dxy + dx²−y² − (dxz + dyz)/2 − dz² is −0.14, with z along the axis of Vzz. These counts move charge from anions to cations, so they compare only between sites with like neighbours, and to about 0.03 electron. A positive imbalance makes Vzz more positive, but uneven p orbitals, which aren't counted, often outweigh it.", "At Si and N, a coarser mesh of k-points may change the gradient by up to a quarter, or by 0.04 × 10²¹ V/m² where it is small.", "Where the asymmetry is near 1, Vzz's sign and axis say little."]}, "run_times": {"this_property": ["r²SCAN single point with electric field gradients, 2 runs (10 atoms): 11 s (1,800 k-points) and 19 s (3,402 k-points) on 16 vCPUs (AMD EPYC).", "r²SCAN single point (10 atoms, 800 k-points): 27 s on 4 vCPUs (AMD EPYC).", "Together these used 9.8 vCPU-minutes."]}}